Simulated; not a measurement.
{"formula": "Ba2CeCo2O6", "space_group": "C2/m", "property": "effective masses", "method": {"name": "r²SCAN+U without spin–orbit coupling or phonons, as the bare bands' conductivity masses, averaged over each edge's carriers at 300 K", "program": "The DFT code and BoltzTraP2 26.3.1"}, "notes": ["A carrier's mass is the harmonic mean over directions.", "The distance to the next band is the least at one k-point, among the states within 0.1 eV of the edge.", "The masses are averaged over magnetic domains.", "The moments are held in their order, which a real crystal may have lost at 300 K. Another order, even of nearly the same energy, can halve or double a heavy mass.", "Values are capped at 50 mₑ. A heavier mass is only rough, and the interpolation's noise can make it far too light.", "These masses can depend strongly on the U, and with the same U two codes differed by a quarter in one of our tests. Real carriers in such a crystal may hop as small polarons, which are left out.", "The remaining notes are on the crystal's structure and ground state.", "In our tests on oxides, the gap in r²SCAN with a U missed measured ones by 0.5 eV on average, and was about as often too wide as too narrow.", "r²SCAN+U can choose the wrong magnetic order, or give one to a crystal that really has none.", "With a U, an order of the d orbitals can distort a crystal far more than it really does."], "caution": "Some of these results are doubtful; see the notes after them.", "values": {"electron_mass_mₑ": "over 50", "electron_masses_by_direction_mₑ": {"along a": "over 50", "along b": "over 50", "normal to the ab plane": "over 50"}, "electron_density_of_states_mass_mₑ": 39, "effective_density_of_conduction_states_at_300_K_per_cm3": 6.1e+21, "distance_to_the_next_conduction_band_of_its_spin_eV": 0.03, "hole_mass_mₑ": 10, "hole_masses_by_direction_mₑ": {"at 6° from the normal to the bc plane": 4.8, "at 6° from c": 22, "along b": 22}, "hole_density_of_states_mass_mₑ": 8.1, "effective_density_of_valence_states_at_300_K_per_cm3": 5.8e+20, "distance_to_the_next_valence_band_of_its_spin_eV": 0.19}, "structure": {"cell": {"a": 10.608, "b": 5.967, "c": 6.636, "beta": 120.52}, "sites": [["Ba", "4i", 0.2155, 0, 0.6779], ["Ce", "2a", 0, 0, 0], ["Co", "4i", 0.439, 0, 0.254], ["O", "4i", 0.2391, 0, 0.1144], ["O", "8j", 0.0561, 0.2498, 0.2911]], "relaxed_in": "r²SCAN+U (U = 1 eV on Ce and 2.3 eV on Co)", "starting_structure": "a calculated one from the Alexandria database"}, "ground_state": {"method": "r²SCAN+U", "program": "dft", "energy_above_hull_meV_per_atom": 64, "magnetic_order": "antiferromagnetic"}, "notes_on_the_results": {"notes": ["Electrons: 2900 mₑ along a, 4400 along b and 8200 normal to the ab plane, with a harmonic mean of 4400. Their density-of-states mass, with all bands and valleys, is 39.0 mₑ. At the edge's own wavevector, the next band of its spin lies 0.03 eV higher. Among the states within 0.1 eV of the edge, that vertical distance is no smaller.", "HSE06 puts a band edge in another valley, so the masses may differ from these.", "The conduction band may be cerium's 4f, which r²SCAN misplaces.", "The magnetic cell is twice as large as the crystal's primitive cell. That folds the bands, so the next band can be the same one, brought from another wavevector.", "The remaining notes are on the crystal's structure and ground state.", "The crystal's relaxation began in space group R-3m with 11 atoms in the primitive cell, and didn't keep that symmetry."], "on_the_method": {"known_error": "We have no test on magnets or on bands as narrow as its electrons' and holes', whose masses depend strongly on the functional and the U, and whose real carriers often hop as small polarons."}}, "run_times": {"this_property": ["r²SCAN+U single point with band energies, 4 runs (22 atoms, 120 k-points, spin-polarised): from 2.8 min (bands at 74 k-points) to 6.2 min (bands at 320 k-points) on 16 vCPUs (Intel Xeon), summing to 20 min.", "BoltzTraP2, band interpolation and Boltzmann transport (22 atoms, 32 bands, 247 irreducible k-points): 6 s on 4 vCPUs (AMD EPYC).", "Together these used 5.2 vCPU-hours."]}}